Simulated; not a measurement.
{"fragment": "O2", "formula": "O2", "covered_by": "(EtCp)*, 3 in the cell, or 1.6 a nm²", "abbreviations": {"EtCp": "ethylcyclopentadienyl, C7H9"}, "face": "Ir(211)", "about": "Part of a network of reactions for the thermal atomic layer deposition of Ir on itself. The slab was cut from the crystal at rev-vdW-DF2's lattice (a = 3.859 Å), and is 8.5 Å thick, with its lowest 50% of atoms held. It has (111) terraces three atoms wide, between (100) steps. In rev-vdW-DF2's tests of this slab with Cl, CO and an adatom, a finer k-mesh than the energies' moved an energy of adsorption by up to 0.008 eV (0.4%), a wider cell (where the site was the same) by 0.009 eV (0.5%), and more held layers by 0.02 eV (1.2%), where the percentages are of those energies' mean size.", "method": "Plane-wave PAW DFT in our DFT code. rev-vdW-DF2 made the structures and vibrations, from starts that learned potentials proposed, and r²SCAN+rVV10, optB88-vdW and RPBE are single points on those structures. optB88-vdW is close kin to rev-vdW-DF2, so their agreement shows little. RPBE has no dispersion, so it binds large fragments too weakly, to the slab and to each other. A star marks what is adsorbed. Energies are electronic, with no zero-point energy unless they say so. PET-MAD ran with D3 dispersion. The slab is Ir120, with its lowest 60 atoms held, in a cell of 1.82 nm² by 25 Å, with a dipole correction. Its k-mesh is 2×2 shifted for structures and 2×2 shifted for energies, which are extrapolated from a Gaussian smearing of 0.2 eV. Each energy had a search for lower electronic states. rev-vdW-DF2's also tested for a magnet, and the other methods have spin only where it found one. In a bond or a structure the slab's atoms are marked (s) and the layer's (l), and z is from the slab's highest atom under the layer alone. Atoms count as bonded within 1.22 times the sum of their covalent radii plus 0.1 Å, and hollows of different stacking aren't told apart. Wavenumbers are with the slab held still, so by the reduced mass the stretch of a bond to one of its atoms is too low, by up to about half where that atom is much the lighter. The layer is held still too, so the stretch of a heavy atom's bond to one of its light atoms can be several times too low. The layer's copies are spectators, and whatever the equation names is added to them. Every structure has that same count, which stay whole on the slab but are arranged anew, and its energy is taken against the layer alone, as its own search arranged it, which needn't be the lowest way. What is added can squeeze the spectators into the rest of a small cell, which can cost more than on a wide face at this coverage. Only a metal atom that is added, bare or in a complex, may bond to spectators, and not if one of its ligands is their like. Any other bond to one counts as another species, and so as another step. Whether such a layer would form, or last at a process's temperature, isn't tested here.", "the_layer_alone_in_rev-vdW-DF2": {"copies_by_their_bonds": {"C to 1 Ir (×5)": 2, "C to 1 Ir (×4)": 1}}, "known_errors": ["Against 9 binding energies of H, O and small molecules on Ru, Rh and Ir, derived from measurements, the mean absolute error was 0.33 eV (29% of the mean size) in rev-vdW-DF2, 0.49 (43%) in r²SCAN+rVV10, 0.33 (29%) in optB88-vdW and 0.29 (25%) in RPBE. In rev-vdW-DF2, all of them were too strong. RPBE's error is mostly that of NH₃ and two alkanes, which it binds too weakly or not at all. In rev-vdW-DF2, 7 differences between them of over 0.2 eV (0.61 on average) were 25% off, and 100% had the right sign. So rev-vdW-DF2 missed our pass mark (0.2 eV and 25%, with differences under 50% off and 85% right in sign). Trends between faces are barely tested. No measured case had a halogen, a precursor or a large ligand, or was on Mo or a compound.", "That check is of clean faces. Among spectators only two values were checked, water's binding among O on Ru and CO's barrier to burning among O on Rh (with 0.44 of a layer, against the measured 0.5), and the mean absolute error was 0.18 eV (20% of the mean size) in rev-vdW-DF2, 0.33 (37%) in r²SCAN+rVV10, 0.18 (21%) in optB88-vdW and 0.27 (30%) in RPBE. These are too few for a pass.", "A lower arrangement may exist. A fragment that is no step's reactant has seldom had such a start.", "Of 161 random states and tops on covered faces, a search twice as long from another seed found one lower by over 0.1 eV for 29 (18%), by 1.12 eV at most, and only a higher one for 25. It found one for 1 of the 2 that had none.", "In 14 random cases with no spin in the narrower cells, VASP's r²SCAN+rVV10 gave the saddles' heights over their two ends within 0.008 eV of this program's on average (1.0% of their mean size), and 0.04 eV at worst."], "search": "The learned potential PET-MAD relaxed 56 starts, and then 32 changes to the lowest. The starts brought the free molecule down onto the layer or into a hole in it, or took its poses from the clean face, so a lower form may lie behind a barrier. Some were set aside, as it broke up (7 starts); it bonded to a spectator (3 starts). Another learned potential relaxed the lowest again. DFT relaxed 5 of the proposed structures.", "reaction": "O2(g) → O2*", "its_energy_eV": {"covered": {"rev-vdW-DF2": -0.21, "r²SCAN+rVV10": -0.15, "optB88-vdW": -0.27, "RPBE": -0.02, "range": "0.25 eV, 154% of their mean size (0.12 eV without RPBE)", "signs": "too near zero to tell"}, "clean": {"rev-vdW-DF2": -2.56, "r²SCAN+rVV10": -2.52, "optB88-vdW": -2.58, "RPBE": -1.97}}, "in_rev-vdW-DF2": {"bonded": "it lies clear of the slab", "bonded_on_the_clean_face": "O to 1 Ir (×2)", "bonds_to_the_slab_Å": "none, and the nearest contact is 5.15 Å", "own_bonds_Å": {"O1–O2": 1.24}, "bader_charge_e": -0.19, "bader_charges_e": {"O1": -0.08, "O2": -0.12}, "work_function_eV": {"the_layer_alone": 4.12, "with_it": 4.44}, "moment_of_the_cell_μB": 1.81, "wavenumbers_cm-1": "23 35 41 56 65 1356", "to_the_nearest_spectators_Å": ["O2–H(l) 2.54", "O2–H(l) 2.60", "O2–H(l) 2.67"], "structure_Å": "O1 0.00 0.00 4.63; O2 -1.04 0.53 4.21; H(l) -0.15 1.10 1.89; H(l) -2.73 1.31 2.40; H(l) -2.52 -0.99 2.60"}, "notes": ["Some of the clean face's values are from a cell of another width.", "O2* is bound differently on the clean face (O to 1 Ir (×2)), so the two faces' values are of unlike states."], "doubts": ["Some of these results are doubtful; see the notes after them."], "notes_on_the_results": {"doubts": ["In rev-vdW-DF2 4 of 5 starts of O2* didn't stay as they were. The lowest of those became 2 O*, 4.29 eV below the given state, which may be short-lived.", "On PET-MAD 7 of 56 starts of O2* broke up, so it may split where it reaches the slab, as most of those starts put it in a ready hole in the layer. Its state is only the lowest that stayed whole.", "On PET-MAD 7 of 40 starts of O2* on the clean face broke up, so it may split as it lands. Its state is only the lowest that stayed whole."]}, "run_times": ["a search for a fragment's layers with the learned potential PET-MAD (280 atoms): 9,107 s on 16 vCPUs (Intel Xeon).", "anneals by molecular dynamics, and relaxations with a learned potential, and not DFT (168 atoms): 125 s on one shared H100.", "relaxations with a learned potential, and not DFT, 2 runs (168 to 170 atoms): 2 s each on one shared H100.", "rev-vdW-DF2 relaxation of a slab in our DFT code, 9 runs (168 to 170 atoms): 484 to 3,706 s each on 16 vCPUs (AMD EPYC, Intel Xeon).", "rev-vdW-DF2 single point on a slab in our DFT code, with a search for lower electronic states, 4 runs (168 to 170 atoms): 85 to 2,237 s each on 16 vCPUs (AMD EPYC, Intel Xeon).", "a search for a fragment's poses with the learned potential PET-MAD (122 atoms): 337 s on 16 vCPUs (Intel Xeon).", "a search for a fragment's poses among spectators with the learned potential PET-MAD (170 atoms): 835 s on 16 vCPUs (Intel Xeon).", "r²SCAN+rVV10 single point on a slab in our DFT code, with a search for lower electronic states, 2 runs (168 to 170 atoms): 577 to 1,170 s each on 16 vCPUs (Intel Xeon).", "optB88-vdW single point on a slab in our DFT code, with a search for lower electronic states, 2 runs (168 to 170 atoms): 319 to 514 s each on 16 vCPUs (AMD EPYC, Intel Xeon).", "RPBE single point on a slab in our DFT code, with a search for lower electronic states, 2 runs (168 to 170 atoms): 91 to 437 s each on 16 vCPUs (AMD EPYC, Intel Xeon).", "rev-vdW-DF2 force constants of an adsorbate by finite differences in our DFT code (170 atoms): 1,287 s on 16 vCPUs (Intel Xeon)."]}